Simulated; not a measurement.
{"formula": "ZrSi", "space_group": "Pnma", "property": "electric field gradients and quadrupole couplings", "method": {"name": "r²SCAN", "program": "dft", "known_error": "In our tests on 74 crystals, 83 quadrupole couplings of various elements lay typically 10% from the measured ones, and within 25% four times in five, though small ones can be far off."}, "notes": ["The gradients are for atoms at rest. Vzz is the tensor's principal value of largest size. A coupling is the size of eQVzz/h, for the isotope's tabulated quadrupole moment Q (Stone, IAEA, INDC(NDS)-0833, 2021)."], "caution": "Some of these results are doubtful; see the notes after them.", "values": {"sites": {"Zr": {"Vzz_1e21_V_per_m2": -1.46, "asymmetry": 0.18, "Vzz_axis": "towards a neighbouring Si", "isotope": "91Zr", "quadrupole_coupling_size_MHz": 6.2, "highest_NQR_line_MHz": 1.85}, "Si": {"Vzz_1e21_V_per_m2": -1.95, "asymmetry": 0.03}}}, "structure": {"cell": {"a": 7.006, "b": 3.793, "c": 5.317}, "sites": [["Zr", "4c", 0.1755, 0.25, 0.125], ["Si", "4c", 0.0427, 0.25, 0.637]], "relaxed_in": "r²SCAN", "starting_structure": "a calculated one from the Materials Project"}, "ground_state": {"method": "r²SCAN", "program": "dft", "energy_above_hull_meV_per_atom": 0, "magnetic_order": "none"}, "notes_on_the_results": {"notes": ["At Si, a coarser mesh of k-points may change the gradient by up to a quarter, or by 0.04 × 10²¹ V/m² where it is small."]}, "run_times": {"this_property": ["r²SCAN single point with electric field gradients, 2 runs (8 atoms): 10 s (2,808 k-points) and 10 s (1,344 k-points) on 16 vCPUs."]}}